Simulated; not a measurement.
{"defect": "interstitial O", "place": "0.0 Å into the Al₀.₂₅Ga₀.₇₅N from interface 2, the N face, (000-1), of Al₀.₂₅Ga₀.₇₅N under Al₂O₃", "stack": "Al₂O₃ on Al₀.₂₅Ga₀.₇₅N(0001)", "series": ["interstitial O in a stack of Al₂O₃ on Al₀.₂₅Ga₀.₇₅N(0001), by its depth at interface 2, the N face, (000-1), of Al₀.₂₅Ga₀.₇₅N under Al₂O₃"], "model": "The clean cell has 285 atoms and is 11.5 × 11.5 Å in the plane. It repeats 13 Å of Al₀.₂₅Ga₀.₇₅N and 11 Å of amorphous Al₂O₃, with no vacuum. The cell is a periodic stack of 13 Å of Al₀.₂₅Ga₀.₇₅N(0001), at GaN's r²SCAN lattice in the plane, and 11 Å of amorphous Al₂O₃, of about 3.2 g/cm³. The alloy's Al atoms lie at random, while its band edges are those of an ordered crystal. The channel's two faces have 12 N–Al, 10 Ga–O, 4 Al–O, 3 N–H and 1 Ga–H bonds. The film has just enough oxygen to close every shell. The learned potentials NEP89 and PET-MAD melted the film and cooled it over about 110 ps, with restraints that kept the faces' chosen bonds, the layers and a small dipole, and hindered its crystallising. It was chosen from several such quenches for a clean gap and a weak field in the channel, in r²SCAN, as Al₂O₃ on GaN(0001), whose elements were then changed. r²SCAN made and undid 24 defects in it, to let it settle, and relaxed its atoms and its period. A real interface has many local structures, and this is only one model. The disorder of so small a cell leaves a built-in field of about 0.6 V/nm in the film, in HSE06, which shifts its levels with depth. The Al₂O₃ has partly ordered, following the crystal, with its O in five planes, so it is no true glass, though its band edges are taken as the glass's.", "method": "Plane-wave PAW DFT in our DFT code, with waves that fade out about a cutoff of 510 eV and end at 561, the one k-point (¼, ¼, ¼) and 0.01 eV of Gaussian smearing. The meta-GGA r²SCAN and the screened hybrid HSE06 each relaxed all the atoms, at a fixed lattice. The learned potential PET-MAD, which knows no charge, relaxed 78 starts near this site and proposed 32 forms. Rough neutral single points, and then the relaxed states' orbitals, suggested which charges could be stable with the Fermi level between about -1.0 and 4.4 eV on HSE06's scale below. No charge past ±4 was tried, nor past ±2 in a cell that differs from the clean one only by an O atom or an added H. r²SCAN relaxed the likeliest forms, and some that were built by rule, with the charge +2, +1, 0, −1 or −2. In each charge that it held, it also relaxed any new form among the lowest two that another learned potential found from those forms and 32 or more distortions. That search had two rounds, whose starts and forms are counted together, repeats included. The second had more and other distortions, and handed up to twice as many forms to r²SCAN. HSE06 relaxed the lowest of them and further starts, with the charge +2, +1, 0, −1 or −2. Each charge's lowest state was then solved again, in every functional, with a free spin and a search for lower electronic states. A charge counts only if it stays at the defect. Its periodic images are removed by this study's own solution of Komsa and Pasquarello's model, with a Gaussian charge and a fitted dipole between layers of calculated permittivity, lined up at the far atoms. As a check, HSE06 relaxed each state again in a cell of twice the area, without that search. A layer's band edges are calculated apart, in the same functional on a k-mesh, and lined up by the potential at its inner atoms. They are the bulk material's, and lack a thin layer's confinement, though a monolayer's are those of the lone sheet. A crystal's have r²SCAN's shift from spin–orbit coupling, which nothing else has, and a glass's lie in the tails of its bands. No energy has vibrations or temperature.", "known_errors": "Against 10 measured levels of dangling bonds at Si and SiC under SiO₂, HSE06 was 0.58 eV off on average (28% of the gap). That failed our check, as it did no better between like cases than predicting no change. On Si its +1/0 levels were on average 0.31 eV too low (28%), and its 0/−1 levels 0.13 eV too high (12%). On SiC those of a C adatom over a second-layer C, which may not be the measured centre, were 2.01 eV too high (62%). On the hollow site, which was tried afterwards, its +1/0 level was 0.43 eV too low (13%), and its 0/−1 level 0.92 eV too high (28%). Against 46 measured levels of main-group defects in bulk crystals, placed in the middle of such stacks' channels, HSE06 gave a value for 43, and was 0.13 eV off on average (7% of the gap). That missed our marks, but beat predicting no change between like cases. Against 24 measured levels of transition metals placed likewise, HSE06 was 0.18 eV off on average (13% of the gap). That passed our check. Against 9 measured levels in insulators, which are less surely assigned, HSE06 gave a value for 7, and was 0.54 eV off on average (8% of the insulator's calculated gap), mostly too low. That missed our marks, but beat predicting no change between like cases. Against 36 measured valence offsets at insulators, HSE06 was 0.73 eV off on average (36% of their size), mostly too low. That missed our marks, but beat predicting no change between like cases. HSE06's isotropic hyperfine couplings were a median of 22% from 9 measured ones. That missed our marks, but beat predicting no change between like cases. This stack's HSE06 barrier for holes from Al₀.₂₅Ga₀.₇₅N into amorphous Al₂O₃, at its (0001) face, is 0.77 eV (77%) under the median of 2 laboratories' measurements. This stack's HSE06 barrier for electrons from Al₀.₂₅Ga₀.₇₅N into amorphous Al₂O₃, at its (0001) face, is 0.64 eV (30%) under one laboratory's measurement. A 4×4 k-mesh moved r²SCAN's formation energies of seven defects by up to 0.03 eV (about 1%) in a stack on Si that is 12 Å wide, and a Si vacancy's by 0.18 eV (about 5%) in one of 11 Å. The search for forms had one round unless the method says two, and it can miss a lower one, above all in a glass. After one round, a harder search put some charge over 0.1 eV lower in r²SCAN in 18 of 70 random defects, by 0.55 eV on average (19% of those formation energies) and up to 1.3. After two, a third round did so in 8 of 50 others, by 0.47 eV on average (23% of those formation energies) and up to 1.0. A state with fewer than two unpaired electrons had our DFT code's light search for lower electronic states, and its standard one lowered none of 180 such states. In 139 defects, VASP's r²SCAN levels on the same structures differed by 0.02 eV on average (0.8% of the first layer's HSE06 gap).", "notes": ["In HSE06 these atoms have left their sites in the clean stack, by up to 3.4 Å: in charge +2 and +1, N11. The energies and levels of such a charge include that rearrangement.", "In HSE06's charge +1 the added atom has displaced one of the stack's own, which leaves O285 as the interstitial. ", "In HSE06's charge +2 the added atom has pushed one of the stack's own over 2 Å away. The place given is the added atom's, and the trap may lie several Å from it.", "A cell of twice the area moves HSE06's energy of charge −1 by +0.32 eV, so the values aren't converged to better than that.", "In charge +2 it lies 1.1 Å into the Al₀.₂₅Ga₀.₇₅N from interface 2, the N face, (000-1), of Al₀.₂₅Ga₀.₇₅N under Al₂O₃.", "In charge +1 it lies 1.4 Å into the amorphous Al₂O₃ from interface 2, the N face, (000-1), of Al₀.₂₅Ga₀.₇₅N under Al₂O₃.", "In charge −2 it lies 1.1 Å into the amorphous Al₂O₃ from interface 2, the N face, (000-1), of Al₀.₂₅Ga₀.₇₅N under Al₂O₃."], "conventions": "Edges, levels and orbitals count from each functional's own valence edge of Al₀.₂₅Ga₀.₇₅N, where that layer comes nearest to the defect. A formation energy has the Fermi level there, and exchanges atoms with O₂ molecules. Atoms keep their numbers in the clean stack. The near atoms' places count from the defect's centre, with z across the layers. Each is at its periodic image nearest that, so a bond may cross the cell's edge. An IAO charge is an atom's charge in our DFT code's intrinsic atomic orbitals. A distortion includes any shift of whole layers against each other, which so small a cell can exaggerate.", "band_edges_eV": {"HSE06": {"Al₀.₂₅Ga₀.₇₅N": {"valence": 0.0, "conduction": 3.71}, "amorphous Al₂O₃": {"valence": -1.03, "conduction": 4.41}}, "HISS": {"Al₀.₂₅Ga₀.₇₅N": {"valence": 0.0, "conduction": 4.6}, "amorphous Al₂O₃": {"valence": -1.26, "conduction": 5.25}}, "TASK": {"Al₀.₂₅Ga₀.₇₅N": {"valence": 0.0, "conduction": 3.67}, "amorphous Al₂O₃": {"valence": -0.84, "conduction": 5.28}}, "r²SCAN": {"Al₀.₂₅Ga₀.₇₅N": {"valence": 0.0, "conduction": 2.89}, "amorphous Al₂O₃": {"valence": -0.76, "conduction": 3.61}}, "G₀W₀ from HSE06, in the bulk crystal, on HSE06's scale, with no like correction to the defect's levels": {"known_error": "G₀W₀'s edges aren't shown to be better than the hybrids'. It has no vertex terms or vibrations, its gap of Si is 1.41 eV, or 26% over the 1.12 measured at room temperature, and a start from r²SCAN made seven crystals' gaps 6 to 15% narrower.", "Al₀.₂₅Ga₀.₇₅N": {"valence": -0.83, "conduction": 3.65}}}, "lowest held charges as the Fermi level rises through the gap of Al₀.₂₅Ga₀.₇₅N": {"HSE06": ["+2", "0", "−2"], "HISS": ["+2", "0", "−2"], "TASK": ["+2", "−2"], "r²SCAN": ["+2", "0", "−2"]}, "charge_transition_levels": [{"charges": "+2/+1", "eV": {"HSE06": 1.74, "HISS": 2.12, "TASK": 1.67, "r²SCAN": 1.29}, "against Al₀.₂₅Ga₀.₇₅N": {"in the gap": ["HSE06", "HISS", "TASK", "r²SCAN"]}, "in_HSE06": {"both_charges_can_be_the_lowest": false, "mass_weighted_distortion_angstrom_root_u": 19.6, "note": "The two charges differ in their bonds, so the distortion and any relaxation energy include that rebonding, which may have a barrier.", "from the edges of Al₀.₂₅Ga₀.₇₅N, eV": {"over_valence": 1.74, "under_conduction": 1.98}, "from the edges of amorphous Al₂O₃, eV": {"over_valence": 2.76, "under_conduction": 2.67}, "at the fixed atoms of charge +2": {"vertical_level_eV": 2.84, "relaxation_energy_eV": 1.1}, "eV in a cell of twice the area": 1.65}}, {"charges": "+2/0", "eV": {"HSE06": 1.65, "HISS": 2.06, "TASK": 1.29, "r²SCAN": 1.13}, "against Al₀.₂₅Ga₀.₇₅N": {"in the gap": ["HSE06", "HISS", "TASK", "r²SCAN"]}, "in_HSE06": {"both_charges_can_be_the_lowest": true, "mass_weighted_distortion_angstrom_root_u": 13.9, "note": "The two charges differ in their bonds, so the distortion and any relaxation energy include that rebonding, which may have a barrier.", "from the edges of Al₀.₂₅Ga₀.₇₅N, eV": {"over_valence": 1.65, "under_conduction": 2.07}, "from the edges of amorphous Al₂O₃, eV": {"over_valence": 2.67, "under_conduction": 2.76}, "eV in a cell of twice the area": 1.6}}, {"charges": "+1/0", "eV": {"HSE06": 1.56, "HISS": 1.99, "TASK": 0.91, "r²SCAN": 0.96}, "against Al₀.₂₅Ga₀.₇₅N": {"in the gap": ["HSE06", "HISS", "TASK", "r²SCAN"]}, "in_HSE06": {"both_charges_can_be_the_lowest": false, "mass_weighted_distortion_angstrom_root_u": 13.7, "note": "The two charges differ in their bonds, so the distortion and any relaxation energy include that rebonding, which may have a barrier.", "from the edges of Al₀.₂₅Ga₀.₇₅N, eV": {"over_valence": 1.56, "under_conduction": 2.16}, "from the edges of amorphous Al₂O₃, eV": {"over_valence": 2.58, "under_conduction": 2.85}, "at the fixed atoms of charge +1": {"vertical_level_eV": 3.4, "relaxation_energy_eV": 1.84}, "at the fixed atoms of charge 0": {"vertical_level_eV": -0.11, "relaxation_energy_eV": 1.67}, "eV in a cell of twice the area": 1.55}}, {"charges": "0/−1", "eV": {"HSE06": 2.38, "HISS": 2.78, "TASK": 1.53, "r²SCAN": 1.56}, "against Al₀.₂₅Ga₀.₇₅N": {"in the gap": ["HSE06", "HISS", "TASK", "r²SCAN"]}, "in_HSE06": {"both_charges_can_be_the_lowest": false, "mass_weighted_distortion_angstrom_root_u": 17.8, "note": "The two charges differ in their bonds, so the distortion and any relaxation energy include that rebonding, which may have a barrier.", "from the edges of Al₀.₂₅Ga₀.₇₅N, eV": {"over_valence": 2.38, "under_conduction": 1.34}, "from the edges of amorphous Al₂O₃, eV": {"over_valence": 3.4, "under_conduction": 2.04}, "eV in a cell of twice the area": 2.72}}, {"charges": "0/−2", "eV": {"HSE06": 1.82, "HISS": 2.25, "TASK": 1.14, "r²SCAN": 1.16}, "against Al₀.₂₅Ga₀.₇₅N": {"in the gap": ["HSE06", "HISS", "TASK", "r²SCAN"]}, "in_HSE06": {"both_charges_can_be_the_lowest": true, "mass_weighted_distortion_angstrom_root_u": 16.1, "note": "The two charges differ in their bonds, so the distortion and any relaxation energy include that rebonding, which may have a barrier.", "from the edges of Al₀.₂₅Ga₀.₇₅N, eV": {"over_valence": 1.82, "under_conduction": 1.89}, "from the edges of amorphous Al₂O₃, eV": {"over_valence": 2.85, "under_conduction": 2.59}, "eV in a cell of twice the area": 1.86}}, {"charges": "−1/−2", "eV": {"HSE06": 1.27, "HISS": 1.73, "TASK": 0.74, "r²SCAN": 0.76}, "against Al₀.₂₅Ga₀.₇₅N": {"in the gap": ["HSE06", "HISS", "TASK", "r²SCAN"]}, "in_HSE06": {"both_charges_can_be_the_lowest": false, "mass_weighted_distortion_angstrom_root_u": 8.2, "note": "The two charges differ in their bonds, so the distortion and any relaxation energy include that rebonding, which may have a barrier.", "from the edges of Al₀.₂₅Ga₀.₇₅N, eV": {"over_valence": 1.27, "under_conduction": 2.44}, "from the edges of amorphous Al₂O₃, eV": {"over_valence": 2.3, "under_conduction": 3.14}, "at the fixed atoms of charge −1": {"vertical_level_eV": 3.0, "relaxation_energy_eV": 1.73}, "eV in a cell of twice the area": 1.0}}], "U = E(q+1) + E(q−1) − 2E(q), in eV, by q": {"+1": {"HSE06": -0.18, "HISS": -0.13, "TASK": -0.76, "r²SCAN": -0.33}, "0": {"HSE06": 0.82, "HISS": 0.79, "TASK": 0.62, "r²SCAN": 0.6}, "−1": {"HSE06": -1.1, "HISS": -1.05, "TASK": -0.79, "r²SCAN": -0.8}}, "charge_states": [{"charge": "+2", "formation_energy_eV": {"HSE06": -2.33, "HISS": -3.41, "r²SCAN": -1.36}, "in_HSE06": {"net_spin_moment_mu_B": 2, "atoms": [{"atom": "O286", "bonds_angstrom": {"Ga25": 1.927, "Ga29": 1.945, "Ga26": 1.96}, "bond_angles_degrees": [112.7, 118.2, 120.3], "iao_charge": -0.73}, {"atom": "N40", "bonds_angstrom": {"N11": 1.255, "Ga55": 1.973, "Ga25": 2.005}, "bond_angles_degrees": [111.2, 112.3, 136.3], "iao_charge": -0.28, "iao_charge_in_the_clean_stack": -0.85}, {"atom": "N11", "bonds_angstrom": {"N40": 1.255, "Ga56": 1.957, "Ga52": 1.965}, "bond_angles_degrees": [112.0, 112.8, 135.1], "iao_charge": -0.3, "iao_charge_in_the_clean_stack": -0.86}, {"atom": "Ga25", "bonds_angstrom": {"N7": 1.888, "N10": 1.925, "O286": 1.927, "N40": 2.005}, "bond_angles_degrees": [87.4, 93.5, 109.4, 116.0, 117.7, 122.1], "iao_charge": 0.94, "iao_charge_in_the_clean_stack": 0.83}, {"atom": "Ga26", "bonds_angstrom": {"N41": 1.924, "N12": 1.933, "N8": 1.937, "O286": 1.96}, "bond_angles_degrees": [106.9, 108.0, 109.5, 110.2, 110.6, 111.6], "iao_charge": 0.91, "iao_charge_in_the_clean_stack": 0.83}, {"atom": "Ga29", "bonds_angstrom": {"N44": 1.93, "N13": 1.933, "N14": 1.934, "O286": 1.945}, "bond_angles_degrees": [104.8, 106.2, 109.6, 110.2, 111.6, 114.4], "iao_charge": 0.92, "iao_charge_in_the_clean_stack": 0.84}, {"atom": "Al251", "bonds_angstrom": {"O250": 1.769, "O198": 1.792, "O187": 1.799, "O285": 1.806}, "bond_angles_degrees": [98.3, 104.2, 104.2, 110.7, 115.8, 120.4], "iao_charge": 1.34, "iao_charge_in_the_clean_stack": 1.26}, {"atom": "Ga52", "bonds_angstrom": {"N36": 1.904, "N67": 1.908, "N35": 1.927, "N11": 1.965}, "bond_angles_degrees": [95.1, 95.5, 114.3, 115.4, 116.2, 116.3], "iao_charge": 0.86, "iao_charge_in_the_clean_stack": 0.84}], "new_bonds_angstrom": {"N11–N40": 1.25, "N11–Ga52": 1.96, "N11–Ga56": 1.96, "Ga25–O286": 1.93, "Ga26–O286": 1.96, "Ga29–O286": 1.94}, "broken_bonds_angstrom": {"N11–Ga25": 2.74, "N11–Ga26": 3.53, "N11–Ga29": 3.88, "N11–Al251": 5.66, "N40–Ga52": 2.7, "N40–Ga56": 2.7}, "largest_move_of_a_host_atom_angstrom": {"within 5 Å": 3.36, "beyond": 0.18}, "hirshfeld_spins": {"N40": 0.74, "N11": 0.71}, "hyperfine_couplings_MHz": [{"atom": "Ga56", "isotope": "Ga-69", "isotropic": 62.5, "principal_values": [50.7, 51.0, 85.6]}, {"atom": "Ga55", "isotope": "Ga-69", "isotropic": 58.0, "principal_values": [46.1, 46.5, 81.4]}, {"atom": "Ga52", "isotope": "Ga-69", "isotropic": 53.5, "principal_values": [42.2, 42.3, 76.1]}, {"atom": "Ga25", "isotope": "Ga-69", "isotropic": 43.7, "principal_values": [32.9, 33.9, 64.3]}], "localised_orbitals": [{"eV": -0.37, "spin": "up", "filling": 1.0, "share_on_the_near_atoms": 0.6, "largest_shares": {"N40": 0.31, "N11": 0.22, "N71": 0.05, "N36": 0.05}}, {"eV": -0.25, "spin": "up", "filling": 1.0, "share_on_the_near_atoms": 0.67, "largest_shares": {"N11": 0.34, "N40": 0.25}}, {"eV": 2.55, "spin": "down", "filling": 0.0, "share_on_the_near_atoms": 0.74, "largest_shares": {"N40": 0.39, "N11": 0.26}}, {"eV": 2.73, "spin": "down", "filling": 0.0, "share_on_the_near_atoms": 0.77, "largest_shares": {"N11": 0.38, "N40": 0.28}}], "included_correction_for_periodic_images_eV": 0.4, "near_atoms_angstrom": {"O286": [0.59, 0.0, 1.1], "O198": [-1.02, -0.34, -1.29], "Al251": [0.7, 0.03, -1.63], "Ga25": [0.14, -1.88, 1.1], "Ga26": [-0.76, 1.33, 1.6], "O187": [1.1, 1.71, -1.13], "O285": [1.98, -1.21, -1.32], "Al280": [-2.4, 0.76, -0.91], "N8": [-2.5, 0.8, 0.97], "Ga29": [2.39, 0.52, 1.62], "N7": [-1.67, -2.29, 0.77], "Al202": [-1.69, -2.16, -1.46], "Al183": [-0.27, 2.93, -1.02], "N12": [-0.3, 3.09, 0.93], "O270": [-2.07, 2.5, -1.16], "O250": [0.59, 0.12, -3.39], "Al179": [1.48, -3.04, -1.14], "N10": [1.56, -3.13, 0.76], "N40": [0.54, -2.1, 3.05], "N14": [2.8, 2.33, 1.07], "N13": [3.68, -0.7, 0.85], "N41": [-0.77, 1.42, 3.52], "N11": [-0.21, -1.39, 3.77], "N44": [2.36, 0.53, 3.55], "Ga56": [0.6, 0.32, 4.26], "N36": [-3.02, -0.95, 3.48], "Ga52": [-1.89, -2.31, 4.2], "Ga55": [1.73, -3.22, 4.14], "N35": [-2.06, -4.06, 3.43], "N67": [-1.64, -2.27, 6.09]}}, "change of HSE06's formation energy in a cell of twice the area, eV": 0.07, "higher_forms_without_the_electronic_search": {"HSE06": [{"eV_higher": 0.2, "net_spin_moment_mu_B": 2, "new_bonds_angstrom": {"N11–N41": 1.25, "N11–Ga56": 1.95, "Ga25–O286": 1.98, "Ga26–O286": 1.93, "Ga29–O286": 1.98}, "broken_bonds_angstrom": {"N11–Ga25": 3.32, "N11–Ga29": 3.21, "N11–Al251": 4.85, "Ga26–N41": 2.64, "N41–Ga56": 2.72}}], "r²SCAN": [{"eV_higher": 0.16, "net_spin_moment_mu_B": 2, "new_bonds_angstrom": {"N11–N41": 1.27, "N11–Ga56": 1.95, "Ga25–O286": 1.99, "Ga26–O286": 1.93, "Ga29–O286": 1.99}, "broken_bonds_angstrom": {"N11–Ga25": 3.32, "N11–Ga29": 3.21, "N11–Al251": 4.82, "Ga26–N41": 2.64, "N41–Ga56": 2.72}}, {"eV_higher": 0.23, "net_spin_moment_mu_B": 2, "new_bonds_angstrom": {"N11–N44": 1.27, "N11–Ga56": 1.96, "N11–Ga59": 1.96, "Ga25–O286": 1.95, "Ga26–O286": 1.96, "Ga29–O286": 1.9}, "broken_bonds_angstrom": {"N11–Ga25": 4.07, "N11–Ga26": 3.58, "N11–Ga29": 2.65, "N11–Al251": 5.68, "N44–Ga56": 2.67, "N44–Ga59": 2.72}}, {"eV_higher": 0.64, "net_spin_moment_mu_B": 0, "new_bonds_angstrom": {"N11–N40": 1.26, "N11–Ga52": 1.95, "N11–Ga56": 1.95, "Ga25–O286": 1.95, "Ga26–O286": 1.96, "Ga29–O286": 1.95}, "broken_bonds_angstrom": {"N11–Ga25": 2.7, "N11–Ga26": 3.48, "N11–Ga29": 3.85, "N11–Al251": 5.62, "N40–Ga52": 2.62, "N40–Ga56": 2.77}}, {"eV_higher": 0.85, "net_spin_moment_mu_B": 0, "new_bonds_angstrom": {"N11–N41": 1.26, "N11–Ga56": 1.94, "Ga25–O286": 1.98, "Ga26–O286": 1.94, "Ga29–O286": 2.0}, "broken_bonds_angstrom": {"N11–Ga25": 3.31, "N11–Ga29": 3.24, "N11–Al251": 4.83, "Ga26–N41": 2.66, "N41–Ga56": 2.7}}, {"eV_higher": 1.57, "net_spin_moment_mu_B": 2, "new_bonds_angstrom": {"N11–O286": 1.26, "Ga25–O286": 2.01, "Al251–O286": 2.16}, "broken_bonds_angstrom": {"N11–Ga25": 2.7, "N11–Al251": 2.95}}, {"eV_higher": 1.64, "net_spin_moment_mu_B": 2, "new_bonds_angstrom": {"N11–O286": 1.35, "Ga25–O286": 1.92, "Al251–O286": 2.0}, "broken_bonds_angstrom": {"N7–Al202": 3.03, "N11–Ga25": 2.58, "N11–Al251": 2.84}}, {"eV_higher": 1.74, "net_spin_moment_mu_B": 0, "new_bonds_angstrom": {"N11–Al226": 1.9, "N11–O285": 1.25, "Ga25–O286": 1.97, "Ga26–O286": 1.99, "Ga29–O286": 1.96}, "broken_bonds_angstrom": {"N11–Ga25": 3.64, "N11–Ga26": 4.63, "N11–Ga29": 3.27, "Al226–O285": 2.39, "Al251–O285": 2.88}}, {"eV_higher": 2.1, "net_spin_moment_mu_B": 0, "new_bonds_angstrom": {"N11–O286": 1.26, "Ga25–O286": 1.96}, "broken_bonds_angstrom": {"N11–Ga25": 2.79, "N11–Al251": 2.93}}]}}, {"charge": "+1", "formation_energy_eV": {"HSE06": -0.6, "HISS": -1.29, "r²SCAN": -0.07}, "in_HSE06": {"net_spin_moment_mu_B": 1, "atoms": [{"atom": "O286", "bonds_angstrom": {"Ga29": 1.935, "Ga26": 1.936, "Ga25": 1.951}, "bond_angles_degrees": [114.5, 114.6, 116.2], "iao_charge": -0.73}, {"atom": "N11", "bonds_angstrom": {"O285": 1.326, "Al251": 1.812, "Al226": 1.857}, "bond_angles_degrees": [83.2, 133.6, 139.4], "iao_charge": -0.4, "iao_charge_in_the_clean_stack": -0.86}, {"atom": "O285", "bonds_angstrom": {"N11": 1.326, "Al179": 1.787}, "bond_angles_degrees": [121.7], "iao_charge": -0.4, "iao_charge_in_the_clean_stack": -0.88}, {"atom": "Ga25", "bonds_angstrom": {"N7": 1.928, "O286": 1.951, "N40": 1.963, "N10": 1.963}, "bond_angles_degrees": [98.5, 106.6, 111.1, 113.0, 113.2, 113.8], "iao_charge": 0.91, "iao_charge_in_the_clean_stack": 0.83}, {"atom": "Ga26", "bonds_angstrom": {"N41": 1.915, "O286": 1.936, "N12": 1.939, "N8": 1.946}, "bond_angles_degrees": [103.2, 109.7, 109.8, 110.1, 111.7, 112.2], "iao_charge": 0.9, "iao_charge_in_the_clean_stack": 0.83}, {"atom": "Ga29", "bonds_angstrom": {"N44": 1.92, "N14": 1.933, "O286": 1.935, "N13": 1.939}, "bond_angles_degrees": [103.9, 107.0, 109.8, 111.0, 112.4, 112.5], "iao_charge": 0.92, "iao_charge_in_the_clean_stack": 0.84}, {"atom": "Al251", "bonds_angstrom": {"O250": 1.758, "O198": 1.759, "O187": 1.767, "N11": 1.812}, "bond_angles_degrees": [98.5, 102.7, 103.1, 110.9, 119.3, 121.3], "iao_charge": 1.3, "iao_charge_in_the_clean_stack": 1.26}], "new_bonds_angstrom": {"N11–Al226": 1.86, "N11–O285": 1.33, "Ga25–O286": 1.95, "Ga26–O286": 1.94, "Ga29–O286": 1.93}, "broken_bonds_angstrom": {"N11–Ga25": 3.54, "N11–Ga26": 4.47, "N11–Ga29": 3.15, "Al251–O285": 2.89}, "largest_move_of_a_host_atom_angstrom": {"within 5 Å": 2.58, "beyond": 0.22}, "hirshfeld_spins": {"N11": 0.56, "O285": 0.27}, "hyperfine_couplings_MHz": [{"atom": "O285", "isotope": "O-17", "isotropic": -35.6, "principal_values": [-137.8, 13.8, 17.0]}, {"atom": "N11", "isotope": "N-14", "isotropic": 26.3, "principal_values": [-8.9, -7.6, 95.3]}, {"atom": "Al251", "isotope": "Al-27", "isotropic": -26.4, "principal_values": [-29.1, -28.4, -21.8]}, {"atom": "Al226", "isotope": "Al-27", "isotropic": -20.0, "principal_values": [-21.2, -20.7, -18.2]}], "included_correction_for_periodic_images_eV": 0.12, "near_atoms_angstrom": {"O286": [0.59, 0.02, 1.16], "O198": [-1.09, -0.29, -1.28], "Al251": [0.53, 0.27, -1.69], "Ga26": [-0.76, 1.33, 1.64], "Ga25": [0.08, -1.83, 1.52], "O187": [1.07, 1.85, -1.13], "N11": [2.0, -0.69, -1.23], "Al280": [-2.45, 0.8, -0.86], "N8": [-2.52, 0.8, 1.0], "N7": [-1.66, -2.29, 0.82], "Ga29": [2.39, 0.52, 1.65], "Al202": [-1.7, -2.16, -1.4], "Al183": [-0.33, 3.01, -0.96], "N12": [-0.33, 3.1, 0.98], "O285": [2.36, -1.95, -1.41], "O270": [-2.1, 2.53, -1.13], "O250": [0.54, 0.19, -3.45], "N10": [1.44, -3.12, 0.94], "Al179": [1.29, -3.31, -0.94], "N14": [2.79, 2.33, 1.09], "N41": [-0.73, 1.31, 3.55], "N13": [3.72, -0.69, 0.92], "N40": [0.16, -1.78, 3.48], "Al226": [3.82, -0.44, -0.98], "N44": [2.38, 0.52, 3.57]}}, "change of HSE06's formation energy in a cell of twice the area, eV": -0.01, "higher_forms_without_the_electronic_search": {"HSE06": [{"eV_higher": 0.07, "net_spin_moment_mu_B": 1, "new_bonds_angstrom": {"N11–N13": 1.36, "N11–Al226": 1.87, "Ga25–O286": 1.94, "Ga26–O286": 1.91, "Ga29–O286": 1.91}, "broken_bonds_angstrom": {"N11–Ga25": 3.68, "N11–Ga26": 4.58, "N11–Al251": 3.34, "N13–Ga29": 2.43, "N13–Al226": 2.87}}], "r²SCAN": [{"eV_higher": 0.04, "net_spin_moment_mu_B": 1, "new_bonds_angstrom": {"N11–N13": 1.37, "N11–Al226": 1.87, "Ga25–O286": 1.95, "Ga26–O286": 1.92, "Ga29–O286": 1.91}, "broken_bonds_angstrom": {"N11–Ga25": 3.68, "N11–Ga26": 4.57, "N11–Al251": 3.33, "N13–Ga29": 2.44, "N13–Al226": 2.87}}, {"eV_higher": 0.09, "net_spin_moment_mu_B": 1, "new_bonds_angstrom": {"N11–O286": 1.35, "Ga25–O286": 1.93, "Al251–O286": 1.97}, "broken_bonds_angstrom": {"N11–Ga25": 2.63, "N11–Al251": 2.84}}]}}, {"charge": "0", "formation_energy_eV": {"HSE06": 0.96, "HISS": 0.7, "r²SCAN": 0.9}, "in_HSE06": {"net_spin_moment_mu_B": 0, "atoms": [{"atom": "O286", "bonds_angstrom": {"N11": 1.432, "Al251": 1.77}, "bond_angles_degrees": [132.0], "iao_charge": -0.57}, {"atom": "N7", "bonds_angstrom": {"Al20": 1.859, "Ga21": 1.902, "Ga25": 1.908}, "bond_angles_degrees": [108.7, 109.1, 111.2], "iao_charge": -0.93, "iao_charge_in_the_clean_stack": -0.92}, {"atom": "Al202", "bonds_angstrom": {"O219": 1.717, "O265": 1.861, "O243": 1.874, "O198": 1.88}, "bond_angles_degrees": [81.4, 89.1, 102.7, 109.8, 126.8, 129.5], "iao_charge": 1.29, "iao_charge_in_the_clean_stack": 1.25}, {"atom": "N11", "bonds_angstrom": {"O286": 1.432, "Ga29": 1.934, "Ga26": 1.949, "Ga25": 1.96}, "bond_angles_degrees": [84.9, 91.0, 116.1, 116.5, 118.2, 123.4], "iao_charge": -0.51, "iao_charge_in_the_clean_stack": -0.86}, {"atom": "Al251", "bonds_angstrom": {"O286": 1.77, "O250": 1.8, "O285": 1.856, "O187": 1.882, "O198": 1.94}, "iao_charge": 1.31, "iao_charge_in_the_clean_stack": 1.26}], "new_bonds_angstrom": {"N11–O286": 1.43, "O198–Al257": 1.98, "Al251–O286": 1.77}, "broken_bonds_angstrom": {"N7–Al202": 2.62, "N11–Al251": 2.93}, "largest_move_of_a_host_atom_angstrom": {"within 5 Å": 0.49, "beyond": 0.18}, "localised_orbitals": [{"eV": 0.15, "spin": "both", "filling": 1.0, "share_on_the_near_atoms": 0.73, "largest_shares": {"O286": 0.31, "N11": 0.27, "N40": 0.08}}], "included_correction_for_periodic_images_eV": 0.0, "near_atoms_angstrom": {"O286": [0.0, 0.0, 0.0], "N11": [0.59, 0.03, 1.3], "Al251": [0.71, 0.04, -1.62], "O198": [-1.17, -0.41, -1.81], "Ga26": [-0.78, 1.36, 1.7], "Ga25": [0.09, -1.84, 1.61], "O187": [1.2, 1.82, -1.25], "Al280": [-2.33, 0.69, -0.89], "O285": [2.02, -1.24, -1.35], "N8": [-2.51, 0.78, 0.99], "Ga29": [2.42, 0.55, 1.63], "N7": [-1.63, -2.32, 0.94], "Al183": [-0.24, 2.9, -0.99], "N12": [-0.3, 3.08, 0.96], "Al202": [-1.71, -2.21, -1.67], "O270": [-2.04, 2.46, -1.15], "Al179": [1.38, -2.97, -0.99], "O219": [-0.22, -3.05, -1.61], "Ga21": [-2.9, -1.04, 1.57], "O250": [0.64, 0.16, -3.42], "O265": [-2.19, -1.91, -3.45], "O243": [-3.45, -2.83, -1.34], "Al20": [-2.06, -4.03, 1.52]}}, "change of HSE06's formation energy in a cell of twice the area, eV": -0.02, "higher_forms_without_the_electronic_search": {"HSE06": [{"eV_higher": 0.04, "net_spin_moment_mu_B": 0, "new_bonds_angstrom": {"N11–O286": 1.44, "Ga25–O286": 2.16, "Al251–O286": 1.76}, "broken_bonds_angstrom": {"N11–Al251": 2.94}}], "r²SCAN": [{"eV_higher": 0.39, "net_spin_moment_mu_B": 0, "new_bonds_angstrom": {"N11–Al226": 1.87, "N11–O285": 1.54, "Ga25–O286": 1.93, "Ga26–O286": 1.89, "Ga29–O286": 1.92}, "broken_bonds_angstrom": {"N11–Ga25": 3.02, "N11–Ga26": 4.19, "N11–Ga29": 2.85, "Al251–O285": 2.87}}, {"eV_higher": 1.16, "net_spin_moment_mu_B": 2, "new_bonds_angstrom": {"Al192–O263": 1.87, "Al208–O286": 1.85, "Al220–O264": 1.88, "Al226–O277": 2.12, "Al226–O286": 1.83, "Al251–O286": 1.88}, "broken_bonds_angstrom": {"N11–Al251": 2.75, "N13–Al226": 3.14, "Al173–O263": 2.71, "Al192–O260": 2.65, "Al220–O254": 2.96, "Al226–O264": 3.32}}]}}, {"charge": "−1", "formation_energy_eV": {"HSE06": 3.34, "HISS": 3.48, "r²SCAN": 2.46}, "in_HSE06": {"net_spin_moment_mu_B": 1, "atoms": [{"atom": "O286", "bonds_angstrom": {"Al226": 1.794, "Al208": 1.824, "Al251": 1.901}, "bond_angles_degrees": [97.9, 99.0, 140.5], "iao_charge": -0.87}, {"atom": "N13", "bonds_angstrom": {"Ga28": 1.92, "Ga18": 1.921, "Ga29": 1.935}, "bond_angles_degrees": [115.3, 117.0, 120.4], "iao_charge": -0.59, "iao_charge_in_the_clean_stack": -0.9}, {"atom": "Al226", "bonds_angstrom": {"O286": 1.794, "O285": 1.808, "O260": 1.815, "O190": 1.838, "O277": 2.178}, "iao_charge": 1.31, "iao_charge_in_the_clean_stack": 1.27}, {"atom": "Al173", "bonds_angstrom": {"O221": 1.766, "O265": 1.776, "O201": 1.793, "O172": 1.83}, "bond_angles_degrees": [100.8, 102.5, 102.6, 104.5, 116.6, 126.6], "iao_charge": 1.32, "iao_charge_in_the_clean_stack": 1.31}, {"atom": "O263", "bonds_angstrom": {"Al248": 1.822, "Al252": 1.862, "Al192": 1.877}, "bond_angles_degrees": [96.3, 112.2, 139.1], "iao_charge": -0.89, "iao_charge_in_the_clean_stack": -0.89}, {"atom": "Al192", "bonds_angstrom": {"O172": 1.834, "O239": 1.836, "O277": 1.843, "O263": 1.877, "O190": 1.954}, "iao_charge": 1.32, "iao_charge_in_the_clean_stack": 1.31}, {"atom": "O260", "bonds_angstrom": {"Al226": 1.815, "Al203": 1.829, "Al195": 1.869}, "bond_angles_degrees": [101.5, 114.8, 122.9], "iao_charge": -0.88, "iao_charge_in_the_clean_stack": -0.87}, {"atom": "Al220", "bonds_angstrom": {"O242": 1.827, "O269": 1.866, "O264": 1.87, "O282": 1.92, "N5": 2.026}, "iao_charge": 1.26, "iao_charge_in_the_clean_stack": 1.26}], "new_bonds_angstrom": {"Al192–O263": 1.88, "Al208–O286": 1.82, "Al220–O264": 1.87, "Al226–O277": 2.18, "Al226–O286": 1.79, "Al251–O286": 1.9}, "broken_bonds_angstrom": {"N13–Al226": 3.12, "Al173–O263": 2.68, "Al192–O260": 2.6, "Al220–O254": 2.85, "Al226–O264": 3.33}, "largest_move_of_a_host_atom_angstrom": {"within 5 Å": 0.98, "beyond": 0.46}, "hirshfeld_spins": {"N13": 0.72}, "hyperfine_couplings_MHz": [{"atom": "N13", "isotope": "N-14", "isotropic": 38.1, "principal_values": [-0.6, -0.5, 115.5]}, {"atom": "Ga28", "isotope": "Ga-69", "isotropic": -107.8, "principal_values": [-110.1, -109.3, -104.0]}, {"atom": "Ga18", "isotope": "Ga-69", "isotropic": -99.7, "principal_values": [-103.2, -100.2, -95.8]}, {"atom": "O286", "isotope": "O-17", "isotropic": -34.6, "principal_values": [-64.5, -19.8, -19.6]}], "localised_orbitals": [{"eV": 2.86, "spin": "down", "filling": 0.0, "share_on_the_near_atoms": 0.77, "largest_shares": {"N13": 0.64}}], "included_correction_for_periodic_images_eV": 0.14, "near_atoms_angstrom": {"N11": [0.61, -0.1, 0.91], "Al251": [0.91, -0.04, -1.13], "O198": [-1.0, -0.42, -1.28], "Ga26": [-0.69, 1.2, 1.54], "O187": [1.01, 1.82, -1.09], "Ga25": [0.12, -1.86, 1.5], "Al280": [-2.36, 0.72, -0.92], "N8": [-2.51, 0.74, 0.95], "Ga29": [2.32, 0.42, 1.58], "O286": [2.77, 0.21, -0.81], "O285": [1.75, -1.77, -1.53], "N7": [-1.65, -2.37, 0.86], "Al202": [-1.58, -2.24, -1.25], "Al183": [-0.31, 2.95, -0.99], "N12": [-0.34, 3.04, 0.98], "O270": [-2.09, 2.5, -1.18], "Al208": [2.76, 2.03, -0.73], "Al179": [1.22, -3.32, -0.94], "N13": [3.71, -0.89, 1.27], "Al226": [3.41, -1.13, -1.83], "O265": [-1.77, -1.89, -3.17], "Ga28": [3.2, -2.72, 1.54], "Al203": [2.2, 0.37, -4.22], "O260": [3.7, -0.02, -3.24], "O264": [4.47, 1.98, -1.27], "O269": [3.02, 3.99, -1.2], "O277": [3.59, -2.81, -3.2], "Al173": [-3.22, -2.72, -3.77], "Al195": [4.48, 1.66, -3.07], "O190": [5.18, -1.63, -1.72], "Ga18": [5.52, -0.33, 1.59], "O172": [-4.53, -1.45, -3.56], "O242": [-4.83, 3.59, -1.52], "Al220": [4.87, 3.8, -1.13], "O221": [-3.36, -4.44, -3.4], "O282": [4.77, 3.55, -3.03], "Al192": [5.23, -2.09, -3.62], "N5": [5.02, 4.43, 0.79], "O201": [-3.04, -2.72, -5.55], "O239": [4.42, -1.53, -5.17], "Al248": [-5.41, -5.04, -3.6], "O263": [5.86, -3.55, -4.62], "Al252": [5.07, -3.04, -6.23]}}, "change of HSE06's formation energy in a cell of twice the area, eV": 0.32, "higher_forms_without_the_electronic_search": {"HSE06": [{"eV_higher": 0.12, "net_spin_moment_mu_B": 1, "new_bonds_angstrom": {"Al208–O286": 1.76, "Al220–O264": 1.86, "Al226–O286": 1.72, "Al251–O286": 1.81}, "broken_bonds_angstrom": {"N11–Al251": 2.82, "Al220–O254": 2.73, "Al226–O260": 2.69, "Al226–O264": 3.2}}], "r²SCAN": [{"eV_higher": 0.11, "net_spin_moment_mu_B": 1, "new_bonds_angstrom": {"Al208–O286": 1.76, "Al220–O264": 1.87, "Al226–O286": 1.72, "Al251–O286": 1.81}, "broken_bonds_angstrom": {"N11–Al251": 2.78, "Al220–O254": 2.69, "Al226–O260": 2.69, "Al226–O264": 3.21}}, {"eV_higher": 0.67, "net_spin_moment_mu_B": 1, "new_bonds_angstrom": {"Al208–O286": 1.81, "Al220–O264": 1.91, "Al226–O286": 1.73, "Al251–O286": 1.79}, "broken_bonds_angstrom": {"Al220–O254": 2.83, "Al226–O264": 2.99, "Al251–O285": 2.96}}]}}, {"charge": "−2", "formation_energy_eV": {"HSE06": 4.61, "HISS": 5.21, "r²SCAN": 3.21}, "in_HSE06": {"net_spin_moment_mu_B": 0, "atoms": [{"atom": "O286", "bonds_angstrom": {"Al226": 1.712, "Al208": 1.756, "Al251": 1.826}, "bond_angles_degrees": [105.2, 105.2, 143.2], "iao_charge": -0.93}, {"atom": "Al220", "bonds_angstrom": {"O242": 1.825, "O264": 1.87, "O269": 1.9, "O282": 1.92, "N5": 2.023}, "iao_charge": 1.25, "iao_charge_in_the_clean_stack": 1.26}, {"atom": "O254", "bonds_angstrom": {"Al188": 1.763, "Al248": 1.813}, "bond_angles_degrees": [110.4], "iao_charge": -0.93, "iao_charge_in_the_clean_stack": -0.89}, {"atom": "Al226", "bonds_angstrom": {"O286": 1.712, "O285": 1.79, "O190": 1.794, "N13": 1.895}, "bond_angles_degrees": [83.9, 99.4, 105.2, 109.7, 127.0, 128.1], "iao_charge": 1.3, "iao_charge_in_the_clean_stack": 1.27}, {"atom": "O260", "bonds_angstrom": {"Al192": 1.822, "Al195": 1.828, "Al203": 1.857}, "bond_angles_degrees": [101.5, 126.5, 129.4], "iao_charge": -0.88, "iao_charge_in_the_clean_stack": -0.87}, {"atom": "O264", "bonds_angstrom": {"Al208": 1.836, "Al195": 1.836, "Al220": 1.87}, "bond_angles_degrees": [97.8, 104.0, 104.7], "iao_charge": -0.92, "iao_charge_in_the_clean_stack": -0.89}], "new_bonds_angstrom": {"Al208–O286": 1.76, "Al220–O264": 1.87, "Al226–O286": 1.71, "Al251–O286": 1.83}, "broken_bonds_angstrom": {"Al220–O254": 2.61, "Al226–O260": 2.68, "Al226–O264": 3.25}, "largest_move_of_a_host_atom_angstrom": {"within 5 Å": 1.04, "beyond": 0.23}, "included_correction_for_periodic_images_eV": 0.47, "near_atoms_angstrom": {"N11": [0.6, -0.08, 0.86], "Al251": [0.9, 0.05, -1.24], "O198": [-1.04, -0.42, -1.39], "Ga26": [-0.7, 1.22, 1.52], "Ga25": [0.09, -1.84, 1.46], "O187": [0.91, 1.93, -1.06], "Al280": [-2.37, 0.74, -0.94], "N8": [-2.52, 0.74, 0.94], "Ga29": [2.33, 0.41, 1.55], "O285": [1.9, -1.72, -1.3], "O286": [2.67, 0.48, -1.16], "N7": [-1.68, -2.36, 0.85], "Al202": [-1.69, -2.23, -1.38], "Al183": [-0.38, 3.03, -0.96], "N12": [-0.39, 3.08, 1.01], "O270": [-2.13, 2.52, -1.16], "Al208": [2.71, 2.2, -0.78], "Al179": [1.23, -3.27, -0.93], "Al226": [3.48, -1.0, -0.9], "N13": [3.68, -0.91, 0.99], "Al203": [2.29, 0.3, -4.14], "O264": [4.49, 2.07, -1.21], "O260": [3.94, -0.02, -3.35], "O269": [3.0, 4.06, -1.2], "O190": [5.09, -1.51, -1.51], "Al195": [4.51, 1.68, -3.0], "Al188": [-3.74, -4.65, -1.26], "Al192": [4.89, -1.57, -3.41], "O242": [-4.82, 3.61, -1.52], "Al220": [4.89, 3.9, -1.14], "O282": [4.77, 3.57, -3.03], "N5": [5.0, 4.45, 0.81], "O254": [-5.31, -5.21, -1.85], "Al248": [-5.4, -5.06, -3.65]}}, "change of HSE06's formation energy in a cell of twice the area, eV": 0.05, "higher_forms_without_the_electronic_search": {"r²SCAN": [{"eV_higher": 0.6, "net_spin_moment_mu_B": 0, "new_bonds_angstrom": {"Al173–O243": 2.03, "Al202–O285": 1.88, "Al208–O286": 1.92, "Al226–O286": 1.68, "Al251–O286": 1.74}, "broken_bonds_angstrom": {"Al173–O263": 2.71, "Al202–O243": 2.74, "Al226–O285": 3.66}}, {"eV_higher": 0.84, "net_spin_moment_mu_B": 0, "new_bonds_angstrom": {"Ga28–O286": 1.99, "Al179–O286": 1.81, "Al226–O286": 1.8}, "broken_bonds_angstrom": {"Al173–O263": 2.51, "Al226–O260": 2.68}}]}}], "to_add_to_HSE06's_formation_energies_eV": {"with O from amorphous Al₂O₃ that is in equilibrium with the element Al": 5.0}, "agreement_of_the_functionals": {"formation_energies_of_one_sign": "5 of 5"}, "run_times": ["r²SCAN relaxation in our DFT code (285 atoms): 55 s on 16 vCPUs (AMD EPYC).", "search of the defect's forms with the learned potential PET-MAD, 2 runs (286 atoms): 336 to 585 s each on 16 vCPUs (AMD EPYC, Intel Xeon).", "r²SCAN single point with a search for lower states in our DFT code (285 atoms): 111 s on 16 vCPUs (AMD EPYC).", "r²SCAN rough single points on the proposed forms in our DFT code, 8 runs (286 atoms): 144 to 198 s each on 16 vCPUs (AMD EPYC 9755, Intel Xeon 6975P-C).", "r²SCAN relaxation in our DFT code, 32 runs (285 to 286 atoms): 11 to 36 s each on one H100.", "relaxations with a learned potential, and not DFT, 10 runs (286 atoms): 11 to 25 s each on one shared H100.", "r²SCAN single point with a search for lower states in our DFT code, 6 runs (286 atoms): 13 to 34 s each on one H100.", "HSE06 relaxation in our DFT code (285 atoms): 322 s on 16 vCPUs (AMD EPYC).", "HSE06 single point with a search for lower states in our DFT code (285 atoms): 36 s on one H200.", "HSE06 relaxation in our DFT code, 14 runs (286 to 571 atoms): 19 to 118 s each on one H100.", "HSE06 single point with a search for lower states in our DFT code, 9 runs (286 atoms): 36 to 143 s each on one H100.", "HISS single point with a search for lower states in our DFT code, 5 runs (286 atoms): 50 to 91 s each on one H100.", "HISS single point with a search for lower states in our DFT code (285 atoms): 59 s on one H200.", "TASK single point with a search for lower states in our DFT code, 5 runs (286 atoms): 13 to 27 s each on one H100.", "TASK single point with a search for lower states in our DFT code (285 atoms): 141 s on 16 vCPUs (AMD EPYC).", "HSE06 relaxation in our DFT code (570 atoms): 31 s on one H200."]}